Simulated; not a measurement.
{"formula": "YWO4", "space_group": "C2", "property": "electronic permittivity and Born charges", "method": {"name": "HSE06 perturbation theory, with the ions held, on the structure from r²SCAN+U (U = 3 eV on W), in its magnetic order", "program": "dft", "known_error": "In our tests of HSE06 on 15 magnetic insulators, beside four in which it gave no value or didn't finish, the electronic permittivity was typically 6% from the measured one, and no crystal's mean error was much over 10%, except in two compounds of Eu, whose values were 20 and 51% too high, but no tested crystal had a moment on a 4d or 5d metal."}, "notes": ["The indices and the reflectance, at normal incidence, hold well below the gap and above the vibrations, and the polarisability is by Clausius and Mossotti's relation. A single permittivity is a mean over directions, and the single index and the reflectance follow from the mean electronic permittivity. The principal indices are listed lowest first, and the birefringence is their spread.", "Tensors have x along a and y in the plane of a and b, and a Born tensor is that of the atom at its site's listed position, with a row for each direction of the field. An element's sites are numbered in the structure's order.", "The structure's stability wasn't tested in HSE06.", "The values leave out spin–orbit coupling.", "The remaining notes are on the crystal's structure and ground state.", "The gap in r²SCAN+U may be too narrow, but a U on Mo or W can also open a gap in a crystal that is really a metal.", "The magnetic orders were compared without spin–orbit coupling, which is strong on W, and can change which is lowest.", "r²SCAN+U can choose the wrong magnetic order, or give one to a crystal that really has none."], "caution": "Some of these results are doubtful; see the notes after them.", "structure": {"cell": {"a": 6.908, "b": 10.954, "c": 5.079, "beta": 130.28}, "sites": [["Y", "2a", 0, 0, 0], ["Y", "2b", 0, 0.2693, 0.5], ["W", "2a", 0, 0.5343, 0], ["W", "2b", 0, 0.7272, 0.5], ["O", "4c", 0.147, 0.8394, 0.417], ["O", "4c", 0.1556, 0.4195, 0.8922], ["O", "4c", 0.235, 0.6654, 0.9513], ["O", "4c", 0.2421, 0.6066, 0.4748]], "relaxed_in": "r²SCAN+U (U = 3 eV on W)", "starting_structure": "a calculated one from the Alexandria database"}, "values": {"electronic_permittivity": 5.98, "refractive_index": 2.45, "principal_refractive_indices": [2.233, 2.501, 2.587], "birefringence": 0.355, "reflectance_below_the_gap": 0.176, "electronic_polarisability_Å3_per_formula_unit": 10.9, "electronic_permittivity_tensor": [[5.8, 0, -0.85], [0, 6.26, 0], [-0.85, 0, 5.88]], "born_charges_e": [{"site": "Y1", "mean": 4.25, "tensor": [[4.89, 0, 0.24], [0, 3.89, 0], [0.75, 0, 3.99]]}, {"site": "Y2", "mean": 4.27, "tensor": [[4.32, 0, -0.32], [0, 4.07, 0], [0.16, 0, 4.4]]}, {"site": "W1", "mean": 4.11, "tensor": [[4.79, 0, -1.46], [0, 4.3, 0], [-0.7, 0, 3.25]]}, {"site": "W2", "mean": 6.73, "tensor": [[6.37, 0, -1.46], [0, 6.87, 0], [-1.21, 0, 6.94]]}, {"site": "O1", "mean": -2.44, "tensor": [[-3.05, -1.15, 0.42], [-1.42, -2.85, 0.68], [0.35, 0.47, -1.43]]}, {"site": "O2", "mean": -2.62, "tensor": [[-3.33, 1.12, 0.65], [1.05, -2.91, -0.71], [0.21, -0.57, -1.61]]}, {"site": "O3", "mean": -2.35, "tensor": [[-1.76, -0.41, 0.24], [-0.14, -1.82, 0.39], [0.02, 0.89, -3.47]]}, {"site": "O4", "mean": -2.27, "tensor": [[-2.04, 0.33, 0.19], [0.24, -1.99, -0.26], [-0.09, -0.53, -2.79]]}]}, "ground_state": {"method": "r²SCAN+U", "program": "dft", "energy_above_hull_meV_per_atom": 46, "magnetic_order": "antiferromagnetic"}, "notes_on_the_results": {"notes": ["Where the gap without exact exchange is narrow or closed, as it is here, HSE06's electronic permittivity can be far off.", "The remaining notes are on the crystal's structure and ground state.", "Another structure of this formula, one built by analogy in space group P2/c, lies 42 meV per atom below the crystal."]}, "run_times": {"this_property": ["HSE06 single point (24 atoms, 30 k-points, spin-polarised): 3.8 min on 16 vCPUs (AMD EPYC).", "HSE06 DFPT permittivity and Born charges with their ground state (24 atoms, 30 k-points, further k-points of its own for the field's response, spin-polarised): 11 min on 32 vCPUs (AMD EPYC).", "Together these used 7.1 vCPU-hours."]}}